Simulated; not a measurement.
{"formula": "TlPd2S3", "space_group": "P-3m1", "property": "relaxed structure and formation energy", "method": {"name": "r²SCAN", "program": "our DFT code", "known_error": "On compounds other than oxides and halides in our tests, it missed measured formation enthalpies by 0.06 eV per atom and volumes by 1.6% on average. Its competing phases and elements may have used any of our builds. Put on one zero, their energies agreed within 0.13 meV per atom in nine of ten, but about one magnetic run in fifty ended in another state."}, "notes": ["A learned potential took the relaxation's first steps, and DFT finished it. No distortion of lower symmetry was looked for, except any that an order of spins or orbitals brings, so the crystal may be unstable against one.", "The values with spin–orbit coupling rest on a further run, with no atom moved. All the others leave it out. In our tests on six compounds, our DFT code and VASP differed by 0.01 eV per atom on average in the coupling's effect on the formation energy.", "The hull is built from a list of measured and predicted phases of these elements, in the same method. Most of those were relaxed by a learned potential and then loosely by DFT, which in a few left the potential's cell as it was.", "In our tests the cohesive energies of 22 transition metals missed by 0.4 eV per atom on average, and a compound carries its elements' errors in proportion.", "Without spin–orbit coupling, which lowers free atoms of Tl, Pb, Bi and Po, the cohesive energy is too high.", "A label such as Pd1 counts that element's sites, in the structure's order.", "Our list of phases has no other structure of this formula, so none was compared."], "caution": "Some of these results are doubtful; see the notes after them.", "values": {"formation_energy_eV_per_atom": -0.455, "energy_above_hull_meV_per_atom": 0, "cohesive_energy_eV_per_atom": 3.65, "band_gap_eV": 0.72, "gap_is_direct": false, "least_direct_gap_eV": 0.73, "density_g_per_cm3": 6.55, "volume_Å3_per_atom": 21.69, "magnetic_order": "none", "formation_energy_with_spin_orbit_eV_per_atom": -0.434, "band_gap_with_spin_orbit_eV": 0.68, "least_direct_gap_with_spin_orbit_eV": 0.69, "dimensions_of_bonding": 3, "is_polar": false, "nearest_neighbours_Å": {"Pd–S": 2.36, "Tl–Pd": 3.09}, "neighbours": {"Tl": "3 Pd at 3.09 Å and 3 S at 3.20 Å [6 more S at 3.70 Å]", "Pd1": "6 S at 2.40 Å [PdS₆ octahedron, angles 83 to 97°]", "Pd2": "4 S at 2.36 Å and 2 Tl at 3.09 Å [PdS₄ square, angles 85 to 95°]", "S": "3 Pd (2 at 2.36 and 1 at 2.40 Å) and 1 Tl at 3.20 Å"}, "shortest_distances_of_other_pairs_Å": {"Pd–Pd": 3.53}, "lowest_mixture_of_other_formulas": [{"formula": "Tl2Pd5S6", "space_group": "P2_1/c", "share_of_atoms": 0.689, "formation_energy_eV_per_atom": -0.479, "structure_is_by_analogy": true}, {"formula": "PdS2", "space_group": "Pbca", "share_of_atoms": 0.204, "formation_energy_eV_per_atom": -0.344, "structure_is_from": "the Materials Project"}, {"formula": "Tl4S3", "space_group": "P2_1/c", "share_of_atoms": 0.106, "formation_energy_eV_per_atom": -0.382, "structure_is_from": "the Materials Project"}], "energy_above_that_mixture_meV_per_atom": -14}, "structure": {"cell": {"a": 7.067, "c": 6.016}, "sites": [["Tl", "2d", "1/3", "2/3", 0.3847], ["Pd", "1a", 0, 0, 0], ["Pd", "3e", 0.5, 0, 0], ["S", "6i", 0.1696, 0.8304, 0.7993]], "relaxed_in": "r²SCAN", "before_relaxation": {"source": "a calculated one from the Open Quantum Materials Database", "space_group": "P-3m1", "cell": {"a": 7.149, "c": 6.039}, "sites": [["Tl", "2d", "1/3", "2/3", 0.3869], ["Pd", "1a", 0, 0, 0], ["Pd", "3e", 0.5, 0, 0], ["S", "6i", 0.1699, 0.8301, 0.8023]]}}, "notes_on_the_results": {"notes": ["Through its 3 S, Tl shares edges with 3 Pd, and corners with 3 Pd. Through its 6 S, Pd1 shares edges with 6 Pd, and corners with 6 Tl. Through its 4 S, Pd2 shares edges with 2 Tl and 2 Pd, and corners with 4 Pd (Pd–S–Pd 97°).", "The formation energy is relative to hcp Tl, fcc Pd (ferromagnetic in r²SCAN, unlike the real metal; the moments lower that metal by about 10 meV per Pd atom) and orthorhombic S₈.", "The relaxed crystal is itself among the listed phases, one built by analogy with a form of TlPt₂S₃.", "No moments survive from a start with parallel spins.", "The band gap is indirect, from M to a point near k = (0, 0.4, 0.09). At their nearest, the two edges' k-points lie 0.13 Å⁻¹ apart. The least direct gap lies at a point near k = (0, 0.42, 0.07). Here k is in the reciprocal axes of the conventional cell.", "Without spin–orbit coupling, a narrow gap in r²SCAN of a compound of Sb, Te, Hg or Tl can be too wide as well as too narrow."]}, "run_times": {"relaxation_and_ground_state": ["The learned potential PET-MAD, first guess at the structure, which DFT may not use (12 atoms): 15 s on 4 vCPUs (AMD EPYC).", "Our DFT code, r²SCAN single point, 3 runs (12 atoms): from 9 s (48 k-points) to 22 s (6×6×6 k-mesh) on 4 vCPUs (Intel Xeon), summing to 41 s.", "Our DFT code, r²SCAN relaxation (12 atoms, 80 k-points, 6 steps): 22 s on 4 vCPUs (Intel Xeon).", "Our DFT code, r²SCAN relaxation (12 atoms, 162 k-points, 2 steps): 5 s on 16 vCPUs (Intel Xeon).", "Our DFT code, r²SCAN single point with band energies (12 atoms, 5×5×5 k-mesh, bands at 95 k-points): 13 s on 16 vCPUs (Intel Xeon).", "Our DFT code, r²SCAN single point with band energies, 3 runs (12 atoms, 5×5×5 k-mesh): from 19 s (bands at 15 k-points) to 38 s (bands at 50 k-points) on 4 vCPUs (Intel Xeon), summing to 81 s.", "Our DFT code, r²SCAN+SOC single point with band energies (12 atoms, 48 k-points, bands at 12 k-points): 19 s on 16 vCPUs (Intel Xeon).", "Together these used 20 vCPU-minutes."]}}